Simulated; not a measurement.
{"formula": "Li2Ba2BiP", "space_group": "P-6m2", "property": "spin–orbit splittings at the band edges", "method": {"name": "r²SCAN with spin–orbit coupling", "program": "dft", "known_error": "In our tests on 11 semiconductors with no atom heavier than tellurium, r²SCAN's split-off energies were typically 5% under the measured ones (in Carrier and Wei, arXiv:cond-mat/0403409), while its gaps are usually too narrow, and its spin splittings have had only one test against measurement (Sakano et al., arXiv:1205.3005)."}, "notes": ["The bands, and so the gap, were made self-consistent with spin–orbit coupling, with no atom moved.", "The remaining notes are on the crystal's structure and ground state.", "The ground state's two gaps alone don't show whether spin–orbit coupling has inverted the bands.", "Without spin–orbit coupling, the gap in r²SCAN+rVV10 of a compound of Pb, Bi or Po can be far wider than the real one, as it is in PbTe and Bi₂Te₃.", "With spin–orbit coupling a gap in r²SCAN+rVV10 is usually too narrow, unless the bands are inverted, so it needn't be nearer the real one than the gap without."], "caution": "Some of these results are doubtful; see the notes after them.", "values": {"r²SCAN_gap_without_the_coupling_eV": 0.96, "r²SCAN_gap_with_the_coupling_eV": 0.5, "valence_top_at": "Γ", "conduction_bottom_at": "M", "valence_spin_splitting_meV": 0, "valence_spin_splitting_coefficient_α_eV_Å": "under 0.05", "conduction_spin_splitting_meV": 0, "conduction_spin_splitting_coefficient_α_eV_Å": 0.1}, "structure": {"cell": {"a": 4.749, "c": 8.942}, "sites": [["Li", "1a", 0, 0, 0], ["Li", "1d", "1/3", "2/3", 0.5], ["Ba", "2i", "2/3", "1/3", 0.234], ["Bi", "1b", 0, 0, 0.5], ["P", "1c", "1/3", "2/3", 0]], "relaxed_in": "r²SCAN+rVV10", "starting_structure": "a calculated one from the Open Quantum Materials Database"}, "ground_state": {"method": "r²SCAN+rVV10", "program": "dft", "energy_above_hull_meV_per_atom": 38, "magnetic_order": "none"}, "notes_on_the_results": {"notes": ["In so narrow a gap the coupling may have inverted the bands, which this calculation doesn't check.", "Without the coupling, the valence edge at Γ has three levels within 256 meV. With it, the second pair of levels there lies 324 meV lower than the first, and the third 1.36 eV lower. The closest fit to one threefold level has a split-off energy of 1.18 eV. That doesn't count as a value, since without the coupling another level lies 1.17 eV lower, and the coupling here may be strong enough to mingle the two.", "Without the coupling, the conduction edge isn't a threefold level that lies clear of the other bands, so it gets no split-off energy.", "Spins at the valence edge: the band's two branches lie within 1 meV of each other. Near Γ they have no splitting that is linear in k, or one with a coefficient under 0.05 eV Å. The fit gives about 0.008, which is too small to be resolved here.", "Spins at the conduction edge: the band's two branches lie within 1 meV of each other. Near M they part by 2αk, with a linear coefficient α of 0.10 eV Å along [0 1 0], under 0.05 along [0 0 1], and next to nothing at right angles to both. The spins mix Rashba's pattern with Dresselhaus's. Their component along any one axis makes up at most 87% of their squared length, with each direction of k weighted by its splitting squared. Rashba's pattern makes up 16% of the spins' squared length, with the same weights."]}, "run_times": {"this_property": ["r²SCAN single point, 2 runs (6 atoms): 6 s (320 k-points) and 11 s (75 k-points) on 4 vCPUs (Intel Xeon).", "r²SCAN single point with band energies, 2 runs (6 atoms, 196 k-points): 9 s (bands at 84 k-points) and 19 s (bands at 18 k-points) on 4 vCPUs (Intel Xeon).", "r²SCAN+SOC single point with band energies (6 atoms, 108 k-points, with a search for the band edges over many further k-points): 11 s on 16 vCPUs (Intel Xeon).", "Together these used 5.9 vCPU-minutes."]}}